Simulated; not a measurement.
{"formula": "K4NpPu3S8", "space_group": "R-3m", "property": "effective masses", "method": {"name": "r²SCAN+rVV10 without spin–orbit coupling or phonons, as the bare bands' conductivity masses, averaged over each edge's carriers at 300 K", "program": "The DFT code and BoltzTraP2 26.3.1", "known_error": "We have no test on magnets or on bands as narrow as its electrons', whose masses depend strongly on the functional, and whose real carriers often hop as small polarons."}, "notes": ["A carrier's mass is the harmonic mean over directions.", "The distance to the next band is the least at one k-point, among the states within 0.1 eV of the edge.", "A density-of-states mass is that of one band with both spins which would hold as many carriers.", "The moments are held in their order, which a real crystal may have lost at 300 K. Another order, even of nearly the same energy, can halve or double a heavy mass.", "Values are capped at 50 mₑ. A heavier mass is only rough, and the interpolation's noise can make it far too light.", "The calculated cell is nearly 4 copies of a smaller one. That folds the bands, so the next band can be the same one, brought from another wavevector.", "In reality an actinide's 5f bands are much changed by spin–orbit coupling and by correlation, which are left out, so the figures for any edge that is made of them are only a rough guide.", "The remaining notes are on the crystal's structure and ground state.", "A partly filled 5f shell has several states in r²SCAN, and a calculation can end in one that is up to 0.1 eV per atom above the lowest, with another gap and another ranking of the magnetic orders.", "The ground state's moments on neptunium and plutonium are the spins alone, without the orbital moments that spin–orbit coupling brings. The real moments on neptunium and plutonium, and their order, may be quite different, or they may vanish.", "r²SCAN puts the filled 5f levels of neptunium and plutonium too high and the empty ones too low, so the real gap may be much wider than r²SCAN's.", "With spin–orbit coupling a gap in r²SCAN+rVV10 is usually too narrow, so it needn't be nearer the real one than the gap without.", "r²SCAN+rVV10 can choose the wrong magnetic order, or give one to a crystal that really has none."], "caution": "Some of these results are doubtful; see the notes after them.", "values": {"electron_mass_mₑ": 12, "electron_masses_by_direction_mₑ": {"in the ab plane": 8.0, "along c": "over 50"}, "electron_density_of_states_mass_mₑ": 14, "effective_density_of_conduction_states_at_300_K_per_cm3": 1.3e+21, "distance_to_the_next_conduction_band_of_its_spin_eV": 0.0, "distance_to_the_conduction_bottom_of_the_other_spin_eV": 0.88, "hole_mass_mₑ": 1.8, "hole_masses_by_direction_mₑ": {"in the ab plane": 1.2, "along c": 49}, "hole_density_of_states_mass_mₑ": 1.6, "effective_density_of_valence_states_at_300_K_per_cm3": 5e+19, "distance_to_the_next_valence_band_of_its_spin_eV": 0.04, "distance_to_the_valence_top_of_the_other_spin_eV": 2.01}, "structure": {"cell": {"a": 8.286, "c": 21.675}, "sites": [["K", "3a", 0, 0, 0], ["K", "9e", 0.5, 0, 0], ["Np", "3b", 0, 0, 0.5], ["Pu", "9d", 0.5, 0, 0.5], ["S", "6c", 0, 0, 0.235], ["S", "18h", 0.1664, 0.8336, 0.569]], "relaxed_in": "r²SCAN+rVV10", "starting_structure": "a calculated one from the Alexandria database"}, "ground_state": {"method": "r²SCAN+rVV10", "program": "dft", "energy_above_hull_meV_per_atom": 0, "magnetic_order": "ferromagnetic", "kind_of_order_is_decided_in_this_method": false}, "notes_on_the_results": {"notes": ["Spin–orbit coupling, which is left out, takes much of r²SCAN+rVV10's gap, so the real masses may be far from these, and even several times lighter.", "Electrons: 7.99 mₑ in the ab plane and 95 along c, with a harmonic mean of 11.5. Their density-of-states mass, that of one band with both spins which would hold as many carriers as all their valleys do, is 13.8 mₑ. At the edge's own wavevector, the next band of its spin lies 0.04 eV higher. Among the states within 0.1 eV of the edge, that vertical distance falls to zero. The other spin's edge lies about 0.88 eV higher.", "The gap of these bands, 0.60 eV, is well under HSE06's, 1.69, so their edges may be other states than the real ones, or have other shapes.", "The remaining notes are on the crystal's structure and ground state.", "The magnetic order is undecided, since the lowest states are too close to rank with confidence."]}, "run_times": {"this_property": ["r²SCAN+rVV10 single point with band energies, 5 runs (16 atoms, 256 k-points, spin-polarised): from 2.2 min (bands at 137 k-points) to 4.1 min (bands at 320 k-points) on 16 vCPUs (Intel Xeon), summing to 16 min.", "BoltzTraP2, band interpolation and Boltzmann transport (16 atoms, 18 bands, 372 irreducible k-points): 6 s on 4 vCPUs (Intel Xeon).", "Together these used 4.4 vCPU-hours."]}}